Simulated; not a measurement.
{"formula": "MgV2Te2O10", "space_group": "P-1", "property": "Bader charges", "method": {"name": "r²SCAN, with Bader's analysis of the density", "program": "our DFT code", "known_error": "In our tests on over 100 crystals, our DFT code's and VASP's mean charges of an element differed by 0.01 e in the median, and by about 0.3 e at most, in perchlorates, where our DFT code's match a calculation with all the electrons."}, "notes": ["Sites are numbered by element in the order of the structure's list, and are given only where an element's atoms differ by 0.05 e or more.", "A Bader charge is not an oxidation state: in a salt it's usually smaller, and in an alloy it also counts how the atoms share the space.", "Our own script averages the atoms' charges, and gives any maximum of the density on a bond between two like atoms of a non-metal or metalloid to those atoms.", "The values leave out spin–orbit coupling.", "The remaining notes are on the crystal's structure and ground state.", "In our tests on thirteen oxides of pentavalent V, the gap in r²SCAN was from 13% narrower than the measured one to 30% wider, and more often wider."], "structure": {"cell": {"a": 4.825, "b": 6.377, "c": 6.604, "alpha": 84.57, "beta": 69.7, "gamma": 72.53}, "sites": [["Mg", "1a", 0, 0, 0], ["V", "2i", 0.3579, 0.8892, 0.3682], ["Te", "2i", 0.2834, 0.4092, 0.2224], ["O", "2i", 0.0477, 0.0277, 0.2938], ["O", "2i", 0.2864, 0.6171, 0.4089], ["O", "2i", 0.2986, 0.6696, 0.9606], ["O", "2i", 0.3481, 0.1531, 0.8585], ["O", "2i", 0.4048, 0.1762, 0.4249]], "relaxed_in": "r²SCAN", "starting_structure": "a calculated one from the Open Quantum Materials Database"}, "values": {"mean_charges_e": {"Mg": 1.78, "V": 2.33, "Te": 2.47, "O": -1.14}, "charges_of_unlike_sites_e": {"O1": -1.08, "O2": -1.15, "O3": -1.26, "O4": -0.99, "O5": -1.2}, "mean_basin_volumes_Å3": {"Mg": 4.8, "V": 6.5, "Te": 16.4, "O": 13.1}}, "ground_state": {"method": "r²SCAN", "program": "our DFT code", "energy_above_hull_meV_per_atom": 0, "magnetic_order": "none"}, "run_times": {"this_property": ["Our DFT code, r²SCAN single point with Bader charges (15 atoms, 240 k-points): 8 s on 16 vCPUs (AMD EPYC)."]}}